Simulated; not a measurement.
{"formula": "NaLiSeO4", "space_group": "I-4", "property": "refractive index and optical absorption", "method": {"name": "r²SCAN by independent particles, moved to HSE06's gap, without excitons, local fields, phonons or spin–orbit coupling", "program": "dft", "known_error": "In our tests on 54 crystals with direct gaps over 1.2 eV, it missed the refractive index measured below the gap by 3% on average, while Abbe numbers were about a quarter too high, and absorption near the edge was often only half the measured."}, "notes": ["The onsets share the error of HSE06's gap. In our tests on 19 crystals other than halides to which it gave over 6 eV, HSE06 missed the measured gap, mostly an edge of absorption, by 0.65 eV on average, and was usually too narrow.", "The remaining notes are on the crystal's structure and ground state.", "The gap in r²SCAN is typically 20 to 30% too narrow, by our tests."], "values": {"refractive_index_at_long_wavelengths": 1.55, "electronic_permittivity": 2.4, "refractive_index_at_589_nm": 1.56, "refractive_index_at_589_nm_by_polarisation": {"across c": 1.57, "along c": 1.56}, "birefringence_at_long_wavelengths": 0.011, "birefringence_at_589_nm": 0.011, "abbe_number": 56, "onset_of_direct_absorption_at_1_per_μm_eV": 6.83, "onset_above_band_gap_eV": 0.66, "onset_of_direct_absorption_at_10_per_μm_eV": 7.19, "direct_absorption_at_589_nm_per_μm": 0, "efficiency_of_an_ideal_solar_cell_0.5_μm_thick_by_direct_absorption_percent": 0.0}, "structure": {"cell": {"a": 5.244, "c": 7.506}, "sites": [["Na", "2a", 0, 0, 0], ["Li", "2b", 0, 0, 0.5], ["Se", "2c", 0, 0.5, 0.25], ["O", "8g", 0.1537, 0.2908, 0.3734]], "relaxed_in": "r²SCAN", "starting_structure": "a calculated one from the Alexandria database"}, "ground_state": {"method": "r²SCAN", "program": "dft", "energy_above_hull_meV_per_atom": 34, "magnetic_order": "none"}, "notes_on_the_results": {"notes": ["Every transition is moved up by 1.29 eV, which makes the least direct gap 6.43 eV, as in HSE06. The band gap in HSE06 is 6.17 eV, and without phonons nothing is absorbed between the two.", "The transition across r²SCAN's least direct gap, at Γ, is weak: its Kane energy 2|p|²/m is 0.09 eV, as a mean over polarisations (0.14 across c and 0.00 along c). That is summed over the 2 transitions within about 0.03 eV of the lowest. The first transition at that point whose mean Kane energy is 1 eV or more lies 0.49 eV higher.", "Direct absorption that is under 1 per μm, but can still matter in a thick piece, begins at the least direct gap of 6.43 eV.", "The polarisations' onsets lie close together: their spread, from where one reaches 1 per μm to where all do, is 0.07 eV.", "Up to 13 eV, the mean ε₂, smoothed by 0.1 eV, has peaks of 2.9 at 8.6 eV, 3.2 at 10.3 eV and 3.6 at 12.2 eV."]}, "run_times": {"this_property": ["HSE06 single point with band energies (7 atoms, 4×4×4 k-mesh, bands at 1 k-point): 9 s on 16 vCPUs (Intel Xeon).", "r²SCAN single point with independent-particle optics (7 atoms, 6×6×6 k-mesh, 49 bands, k·p interpolation between the k-points): 29 s on 4 vCPUs (Intel Xeon).", "r²SCAN single point with independent-particle optics (7 atoms, 6×6×6 k-mesh, 1 k-point for the optics, 15 empty bands): 12 s on 4 vCPUs (Intel Xeon).", "Together these used 5.1 vCPU-minutes."]}}